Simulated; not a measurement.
{"formula": "Ba2MgRhO6", "space_group": "Fm-3m", "property": "Bader charges", "method": {"name": "r²SCAN, with Bader's analysis of the density", "program": "our DFT code", "known_error": "In our tests on over 100 crystals, our DFT code's and VASP's mean charges of an element differed by 0.01 e in the median, and by about 0.3 e at most, in perchlorates, where our DFT code's match a calculation with all the electrons."}, "notes": ["A Bader charge is not an oxidation state: in a salt it's usually smaller, and in an alloy it also counts how the atoms share the space.", "Our own script averages the atoms' charges, and gives any maximum of the density on a bond between two like atoms of a non-metal or metalloid to those atoms.", "The remaining notes are on the crystal's structure and ground state.", "r²SCAN can choose the wrong magnetic order, or give one to a crystal that really has none."], "caution": "The crystal's structure or ground state is in some doubt; see the notes after the results.", "structure": {"cell": {"a": 8.064}, "sites": [["Ba", "8c", 0.25, 0.25, 0.25], ["Mg", "4a", 0, 0, 0], ["Rh", "4b", 0.5, 0.5, 0.5], ["O", "24e", 0.2598, 0, 0]], "relaxed_in": "r²SCAN", "starting_structure": "a calculated one from the Alexandria database"}, "values": {"mean_charges_e": {"Ba": 1.6, "Mg": 1.77, "Rh": 1.96, "O": -1.15}, "mean_basin_volumes_Å3": {"Ba": 20.9, "Mg": 4.6, "Rh": 9.4, "O": 12.5}}, "ground_state": {"method": "r²SCAN", "program": "our DFT code", "energy_above_hull_meV_per_atom": 0, "magnetic_order": "antiferromagnetic"}, "notes_on_the_results": {"notes": ["The remaining notes are on the crystal's structure and ground state.", "Without a U, the gap in r²SCAN of a compound with moments on an open d shell can be several times too narrow.", "The ground state leaves out spin–orbit coupling, which is strong on Rh, and can change or remove the moments, and with them the order and any gap."]}, "run_times": {"this_property": ["Our DFT code, r²SCAN single point with Bader charges (20 atoms, 150 k-points, spin-polarised): 25 s on 16 vCPUs (Intel Xeon)."]}}